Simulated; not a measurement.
{"formula": "Y12Co6In", "space_group": "Im-3", "property": "Bader charges", "method": {"name": "r²SCAN, with Bader's analysis of the density", "program": "our DFT code", "known_error": "In our tests on over 100 crystals, our DFT code's and VASP's mean charges of an element differed by 0.01 e in the median, and by about 0.3 e at most, in perchlorates, where our DFT code's match a calculation with all the electrons."}, "notes": ["A Bader charge is not an oxidation state: in a salt it's usually smaller, and in an alloy it also counts how the atoms share the space.", "Our own script averages the atoms' charges, and gives any maximum of the density on a bond between two like atoms of a non-metal or metalloid to those atoms.", "Electrons between the atoms, as in an electride, count as an atom's unless the density has a maximum there.", "The remaining notes are on the crystal's structure and ground state.", "r²SCAN puts the magnetic metals Cr, Fe and Co too low in energy beside many of their compounds, so one that has been made can seem unstable, most of all where that element is among its competing phases.", "r²SCAN can give a metal moments that are too large, or that the real one lacks, and can choose the wrong order."], "values": {"mean_charges_e": {"Y": 1.25, "Co": -1.85, "In": -2.52}, "mean_basin_volumes_Å3": {"Y": 20.2, "Co": 26.4, "In": 47.9}, "electrons_outside_the_atoms_per_formula_unit": 1.35}, "structure": {"cell": {"a": 9.744}, "sites": [["Y", "24g", 0, 0.191, 0.302], ["Co", "12e", 0.1112, 0, 0.5], ["In", "2a", 0, 0, 0]], "relaxed_in": "r²SCAN", "starting_structure": "a calculated one from the Alexandria database"}, "ground_state": {"method": "r²SCAN", "program": "our DFT code", "energy_above_hull_meV_per_atom": 15, "magnetic_order": "ferrimagnetic"}, "notes_on_the_results": {"notes": ["The density has maxima away from the nuclei, whose 1.35 electrons per formula unit belong to no atom.", "The basins leave out 3% of the cell, where the density is under 0.001 electrons per bohr³ or belongs to no atom."]}, "run_times": {"this_property": ["Our DFT code, r²SCAN single point with Bader charges (19 atoms, 6×6×6 k-mesh, spin-polarised): 59 s on 16 vCPUs (AMD EPYC)."]}}